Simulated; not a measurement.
{"formula": "Y2GeO5", "space_group": "C2/c", "property": "effective masses", "method": {"name": "r²SCAN without spin–orbit coupling or phonons, as the bare bands' conductivity masses, averaged over each edge's carriers at 300 K", "program": "The DFT code and BoltzTraP2 26.3.1"}, "notes": ["A carrier's mass is the harmonic mean over directions.", "The distance to the next band is the least at one k-point, among the states within 0.1 eV of the edge.", "Values are capped at 50 mₑ. A heavier mass is only rough, and the interpolation's noise can make it far too light.", "The remaining notes are on the crystal's structure and ground state.", "The gap in r²SCAN is typically 20 to 30% too narrow, by our tests."], "caution": "Some of these results are doubtful; see the notes after them.", "structure": {"cell": {"a": 14.876, "b": 6.838, "c": 10.467, "beta": 121.89}, "sites": [["Y", "8f", 0.0351, 0.2422, 0.4649], ["Y", "8f", 0.1376, 0.1278, 0.8371], ["Ge", "8f", 0.1848, 0.4056, 0.3084], ["O", "8f", 0.0168, 0.0973, 0.8972], ["O", "8f", 0.0842, 0.4953, 0.1341], ["O", "8f", 0.1167, 0.2029, 0.3232], ["O", "8f", 0.1965, 0.1542, 0.6757], ["O", "8f", 0.2043, 0.4258, 0.9458]], "relaxed_in": "r²SCAN", "starting_structure": "a measured one from the Crystallography Open Database"}, "values": {"electron_mass_mₑ": 0.49, "electron_masses_by_direction_mₑ": {"at 16° from the normal to the bc plane": 0.45, "along b": 0.49, "at 16° from c": 0.53}, "electron_density_of_states_mass_mₑ": 0.48, "effective_density_of_conduction_states_at_300_K_per_cm3": 8.3e+18, "conduction_bottom_at": "Γ", "distance_to_the_next_conduction_band_eV": 1.04, "hole_mass_mₑ": 4.0, "hole_masses_by_direction_mₑ": {"along c": 1.5, "along b": 14, "normal to the bc plane": "over 50"}, "hole_density_of_states_mass_mₑ": 7.3, "effective_density_of_valence_states_at_300_K_per_cm3": 4.9e+20, "valence_top_at": "Γ", "distance_to_the_next_valence_band_eV": 0.1}, "ground_state": {"method": "r²SCAN", "program": "dft", "energy_above_hull_meV_per_atom": 0, "magnetic_order": "none"}, "notes_on_the_results": {"notes": ["Holes, whose edge lies at Γ: 1.48 mₑ along c, 14.0 along b and 110 normal to the bc plane, with a harmonic mean of 3.97. Their density-of-states mass, with all bands and valleys, is 7.26 mₑ. At the edge's own wavevector, the next band lies 0.23 eV lower. Among the states within 0.1 eV of the edge, that vertical distance falls to about 0.10 eV."], "on_the_method": {"known_error": "We have no test on bands as narrow as its holes', whose masses depend strongly on the functional, and whose real carriers often hop as small polarons, while in our tests the electrons' masses of 12 semiconductors were 8% off HSE06's."}}, "run_times": {"this_property": ["r²SCAN single point with band energies, 5 runs (32 atoms, 24 k-points): from 25 s (bands at 37 k-points) to 1.9 min (bands at 320 k-points) on 16 vCPUs, summing to 7.2 min.", "BoltzTraP2, band interpolation and Boltzmann transport (32 atoms, 9 bands, 522 irreducible k-points): 5 s on 4 vCPUs (AMD EPYC).", "Together these used 1.9 vCPU-hours."]}}